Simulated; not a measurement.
{"formula": "KAgGaF6", "space_group": "C2", "property": "relaxed structure and formation energy", "method": {"name": "r²SCAN", "program": "dft", "known_error": "On oxides and halides in our tests, it missed measured formation enthalpies by 0.07 eV per atom and volumes by 1% on average. Its competing phases and elements may have used any of our builds. Put on one zero, their energies agreed within 0.13 meV per atom in nine of ten, but about one magnetic run in fifty ended in another state."}, "notes": ["A learned potential took the relaxation's first steps, and DFT finished it. No distortion of lower symmetry was looked for, except any that an order of spins or orbitals brings, so the crystal may be unstable against one.", "The hull is built from a list of measured and predicted phases of these elements, in the same method. Most of those were relaxed by a learned potential and then loosely by DFT, which in a few left the potential's cell as it was.", "In our tests the cohesive energies of 22 transition metals missed by 0.4 eV per atom on average, and a compound carries its elements' errors in proportion.", "A label such as F1 counts that element's sites, in the structure's order.", "The formation energy is relative to bcc K, fcc Ag, α-Ga and F₂ molecules.", "Our list of phases has no other structure of this formula, so none was compared.", "r²SCAN can choose the wrong magnetic order, or give one to a crystal that really has none."], "caution": "Some of these results are doubtful; see the notes after them.", "structure": {"cell": {"a": 5.705, "b": 9.345, "c": 5.524, "beta": 91.87}, "sites": [["K", "2a", 0, 0, 0], ["Ag", "2b", 0, 0.6718, 0.5], ["Ga", "2b", 0, 0.3341, 0.5], ["F", "4c", 0.1253, 0.4901, 0.6948], ["F", "4c", 0.1356, 0.2047, 0.7139], ["F", "4c", 0.2112, 0.8325, 0.6753]], "relaxed_in": "r²SCAN", "before_relaxation": {"source": "a calculated one from the Alexandria database", "space_group": "C2", "cell": {"a": 5.834, "b": 9.557, "c": 5.5, "beta": 91.89}, "sites": [["K", "2a", 0, 0, 0], ["Ag", "2b", 0, 0.6701, 0.5], ["Ga", "2b", 0, 0.3323, 0.5], ["F", "4c", 0.1227, 0.4883, 0.699], ["F", "4c", 0.1367, 0.2051, 0.7179], ["F", "4c", 0.2116, 0.83, 0.6788]]}}, "values": {"formation_energy_eV_per_atom": -2.417, "energy_above_hull_meV_per_atom": 44, "cohesive_energy_eV_per_atom": 3.73, "band_gap_eV": 0.9, "gap_is_direct": false, "least_direct_gap_eV": 0.97, "density_g_per_cm3": 3.73, "volume_Å3_per_atom": 16.35, "magnetic_order": "ferromagnetic", "kind_of_order_is_decided_in_this_method": false, "net_moment_μB_per_formula_unit": 1.0, "dimensions_of_bonding": 3, "is_polar": true, "nearest_neighbours_Å": {"Ga–F": 1.84, "Ag–F": 2.12, "K–F": 2.61}, "neighbours": {"K": "6 F (2 at 2.61, 2 at 2.68 and 2 at 2.69 Å) [KF₆ octahedron, angles 83 to 109°]", "Ag": "6 F (2 at 2.12, 2 at 2.14 and 2 at 2.44 Å)", "Ga": "6 F (2 at 1.84, 2 at 1.93 and 2 at 1.94 Å) [GaF₆ octahedron, angles 82 to 98°]", "F1": "1 Ga at 1.93 Å, 1 Ag at 2.12 Å (Ga–F–Ag 102°) and 1 K at 2.68 Å", "F2": "1 Ga at 1.84 Å, 1 Ag at 2.44 Å and 1 K at 2.61 Å", "F3": "1 Ga at 1.94 Å, 1 Ag at 2.14 Å (Ga–F–Ag 105°) and 1 K at 2.69 Å"}, "shortest_distances_of_other_pairs_Å": {"Ag–Ga": 3.16}, "lowest_mixture_of_other_formulas": [{"formula": "KGaF4", "space_group": "Pnma", "share_of_atoms": 0.667, "formation_energy_eV_per_atom": -3.027, "structure_is_from": "the Materials Project"}, {"formula": "AgF2", "space_group": "Pbca", "share_of_atoms": 0.333, "formation_energy_eV_per_atom": -1.328, "structure_is_from": "the Materials Project"}], "energy_above_that_mixture_meV_per_atom": 44}, "notes_on_the_results": {"notes": ["The lowest orders that were compared lie within 1 meV per magnetic atom of each other, so in this method the crystal would order only below about 10 K, if at all, unless other pairs of spins couple more strongly.", "Through its 6 F, Ag shares edges with 3 Ga. Through its 6 F, Ga shares edges with 3 Ag. That count leaves out K.", "The magnetic order is undecided, since the lowest states are too close to rank with confidence.", "The band gap is indirect, from the zone-boundary point k = (0, 0, 0.5) to the zone-boundary point k = (0, 1, 0.5). Both edges of the gap belong to the minority spin. The least direct gap within one spin lies at the zone-boundary point k = (0, 1, 0.5). Here k is in the reciprocal axes of the conventional cell.", "Without a U, the gap in r²SCAN of a compound with moments on an open d shell can be several times too narrow."]}, "run_times": {"relaxation_and_ground_state": ["The learned potential PET-MAD, first guess at the structure, which DFT may not use (9 atoms): 11 s on 4 vCPUs (Intel Xeon).", "r²SCAN single point, 6 runs (9 atoms): from 7 s (120 k-points, light settings) to 14 s (180 k-points, spin-polarised, light settings) on 4 vCPUs (AMD EPYC), summing to 64 s.", "r²SCAN single point, 7 runs (spin-polarised): from 12 s (18 atoms, 75 k-points, light settings) to 25 s (18 atoms, 90 k-points, light settings) on 16 vCPUs (Intel Xeon), summing to 2.0 min.", "r²SCAN relaxation, 2 runs (9 atoms, spin-polarised): 12 s (60 k-points, 6 steps) and 15 s (120 k-points, 2 steps) on 16 vCPUs (Intel Xeon).", "r²SCAN single point with band energies, 2 runs (9 atoms, 256 k-points, spin-polarised): 19 s (bands at 18 k-points) and 20 s (bands at 244 k-points) on 16 vCPUs.", "Together these used 54 vCPU-minutes."]}}